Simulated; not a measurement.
{"material": "AgNbO₃/BiScO₃ on BiScO₃(001)", "family": "junctions of perovskite oxides", "design": {"substrate": "BiScO3", "face": "001", "first": "AgNbO3", "second": "BiScO3"}, "junction": "AgNbO₃/BiScO₃ on BiScO₃(001)", "structure": "perovskite", "substrate": "BiScO₃", "face": "(001)", "method": {"program": "dft", "version": "0.2.0 for most permittivities and relaxations of superlattices", "settings": "PAW at 520 eV. Each layer is relaxed in r²SCAN as a strained bulk crystal. Its band edges are those of a dielectric-dependent hybrid, which is PBE0 with its share of exact exchange set once to the inverse of the layer's electronic permittivity in r²SCAN. r²SCAN adds the shifts from a finer k-mesh and from spin–orbit coupling. The potentials at the atoms of an r²SCAN superlattice line up the two layers, whose middles are held while the interfaces relax, and the barriers are the mean of its two interfaces'."}, "check_against_measurements": {"summary": "The barrier for holes was compared with five measured junctions (Schafranek et al., 2011; Treske et al., 2015; Baniecki et al., 2017; Kim et al., 2019; Hoffmann et al., 2026), which are too few for a verdict. Two of the five are photoemission values that their authors think 0.3 and 0.4 eV too small, and two more junctions were left out since laboratories disagree. Its mean error was 0.58 eV in a value, more than the measured values' mean size of 0.34 eV, and 0.43 eV in a change between two junctions, which beats predicting no change (0.73 eV) only through one of the five. Two barriers calculated as 1.1 eV were measured as 0.16 and 0.30 eV, and one calculated as −0.54 eV as 0.15 eV. HSE06, which hadn't been chosen beforehand, did better on the same five, with 0.37 eV in a value and 0.16 eV in a change. The barrier for electrons did worse than predicting no change, with a mean error of 1.2 eV on six junctions, whose values were derived from valence offsets and gaps, or from tunnelling fits that their authors call underestimates (Kim et al., 2017 and 2019; Cho et al., 2021). Alloys and the gaps are unchecked.", "properties": {"barrier for holes": {"bar": "missed, with too few cases, an error in a change of 0.43 eV, against a bar of 0.35 and 0.73 for predicting no change, and an error in a value of 0.58 eV, against a bar of 0.17", "least_change_taken_as_resolved": "0.75 eV"}}, "failed": {"barrier for electrons": "an error in a change of 0.83 eV, against a bar of 0.13 and 0.27 for predicting no change"}}, "warnings": "An alloy is one small ordered cell, the interfaces are undoped, and the atoms don't vibrate. Whether a layer could be grown, or would relax its strain, separate or take another structure, is untested. Each bulk layer keeps a centre of inversion, so a ferroelectric is calculated unpolarised. The superlattice's free planes can polarise. In five junctions with a titanate, barring their moves in the plane changed the r²SCAN line-up by up to 0.05 eV. Relaxed in the DFT code's r²SCAN, eleven alloys' lattice constants lay from 0.1% below to 0.8% above the interpolated ones, so an alloy's strains can be out by that much. Two B cations in equal amounts are in rock-salt order, whose gap may be far from a random alloy's. The layers share an AO plane at one interface and a BO₂ plane at the other, and the barriers are the mean of the two. Those planes leave no charge even where the cations' valences differ, so any electron gas is left out.", "definitions": "The barrier for electrons is the second layer's conduction edge less the first's, and that for holes is the first's valence edge less the second's. Of the four methods, the last is the result, and the only one that the check against measurements speaks of. The substrate only sets the lattice in the plane. Strain is positive under tension, against a lattice that in an alloy is interpolated linearly between calculated ones.", "barriers_from_the_first_layer_into_the_second_eV": {"r²SCAN": {"electrons": 1.643, "holes": 0.099}, "HSE06": {"electrons": 1.633, "holes": -0.212}, "dielectric-dependent hybrid": {"electrons": 1.648, "holes": 0.033}, "that hybrid with spin–orbit coupling": {"electrons": 1.124, "holes": 0.147}}, "calculated_alignment": "straddling (type I)", "layers": [{"material": "AgNbO₃", "is_an_ordered_model_of_an_alloy": false, "strains_along_the_cell_vectors_in_the_plane_percent": [2.56, 2.56], "principal_strains_in_the_plane_percent": [2.56, 2.56], "strain_along_the_growth_percent": -1.34, "mean_bonds_A": {"Nb–O": 2.011}, "mean_B_O_B_angles_degrees": {"in the plane": 165.7, "across the plane": 157.9}, "electronic_permittivity_r2scan": 7.09, "share_of_exact_exchange": 0.141, "orbitals_of_the_edges_r2scan": {"valence": {"O 2p": 0.619, "Ag 4d": 0.38}, "conduction": {"Nb 4d": 0.999}}, "gap_eV": {"r²SCAN": 1.506, "HSE06": 2.459, "dielectric-dependent hybrid": 2.301, "that hybrid with spin–orbit coupling": 2.216}, "structure_before_relaxing_A": {"symbols": ["O", "O", "O", "O", "O", "O", "O", "O", "O", "O", "O", "O", "Nb", "Nb", "Nb", "Nb", "Ag", "Ag", "Ag", "Ag"], "cell": [[5.697, 0.0, 0.0], [0.0, 5.697, 0.0], [0.0, 0.0, 7.737919]], "positions": [[1.281825, 1.566675, -0.193447], [4.130325, 1.281825, 0.193447], [1.566675, 4.415175, -0.193447], [4.415175, 4.130325, 0.193447], [0.284852, 0.0, 1.93448], [2.563648, 2.8485, 1.93448], [1.281825, 1.566675, 4.062406], [4.130325, 1.281825, 3.675513], [1.566675, 4.415175, 4.062406], [4.415175, 4.130325, 3.675513], [-0.284852, 0.0, 5.803439], [3.133352, 2.8485, 5.803439], [0.0, 0.0, 0.0], [2.8485, 2.8485, 0.0], [0.0, 0.0, 3.86896], [2.8485, 2.8485, 3.86896], [2.8485, 0.0, 1.93448], [0.0, 2.8485, 1.93448], [2.8485, 0.0, 5.803439], [0.0, 2.8485, 5.803439]]}, "structure_after_relaxing_A": {"symbols": ["O", "O", "O", "O", "O", "O", "O", "O", "O", "O", "O", "O", "Nb", "Nb", "Nb", "Nb", "Ag", "Ag", "Ag", "Ag"], "cell": [[5.697, 0.0, 0.0], [0.0, 5.697, 0.0], [0.0, 0.0, 7.750402]], "positions": [[1.424525, 1.423997, 7.498504], [4.273025, 1.424503, 0.251898], [1.423975, 4.272497, 7.498504], [4.272475, 4.273003, 0.251898], [0.377538, -0.000162, 1.9376], [2.470962, 2.848338, 1.9376], [1.424525, 1.423997, 4.127099], [4.273025, 1.424503, 3.623303], [1.423975, 4.272497, 4.127099], [4.272475, 4.273003, 3.623303], [5.319462, 0.000162, 5.812801], [3.226038, 2.848662, 5.812801], [0.0, -0.0, -0.0], [2.8485, 2.8485, -0.0], [0.0, -0.0, 3.875201], [2.8485, 2.8485, 3.875201], [2.875393, -0.0, 1.9376], [-0.026893, 2.8485, 1.9376], [2.821607, 0.0, 5.812801], [0.026893, 2.8485, 5.812801]]}}, {"material": "BiScO₃", "is_an_ordered_model_of_an_alloy": false, "strains_along_the_cell_vectors_in_the_plane_percent": [0.0, 0.0], "principal_strains_in_the_plane_percent": [0.0, 0.0], "strain_along_the_growth_percent": -0.16, "mean_bonds_A": {"Sc–O": 2.121}, "mean_B_O_B_angles_degrees": {"in the plane": 143.6, "across the plane": 142.8}, "electronic_permittivity_r2scan": 6.05, "share_of_exact_exchange": 0.165, "orbitals_of_the_edges_r2scan": {"valence": {"O 2p": 0.789, "Sc 4s": 0.006, "Sc 3d": 0.02, "Bi 6s": 0.156, "Bi 6p": 0.023}, "conduction": {"O 2s": 0.134, "O 2p": 0.118, "Sc 3s": 0.005, "Sc 4s": 0.014, "Sc 3d": 0.204, "Bi 6p": 0.523}}, "gap_eV": {"r²SCAN": 3.247, "HSE06": 3.88, "dielectric-dependent hybrid": 3.983, "that hybrid with spin–orbit coupling": 3.488}, "structure_before_relaxing_A": {"symbols": ["O", "O", "O", "O", "O", "O", "O", "O", "O", "O", "O", "O", "Sc", "Sc", "Sc", "Sc", "Bi", "Bi", "Bi", "Bi"], "cell": [[5.697, 0.0, 0.0], [0.0, 5.697, 0.0], [0.0, 0.0, 8.057]], "positions": [[1.281825, 1.566675, -0.201419], [4.130325, 1.281825, 0.201419], [1.566675, 4.415175, -0.201419], [4.415175, 4.130325, 0.201419], [0.284858, 0.0, 2.01425], [2.563642, 2.8485, 2.01425], [1.281825, 1.566675, 4.229919], [4.130325, 1.281825, 3.827081], [1.566675, 4.415175, 4.229919], [4.415175, 4.130325, 3.827081], [-0.284858, 0.0, 6.04275], [3.133358, 2.8485, 6.04275], [0.0, 0.0, 0.0], [2.8485, 2.8485, 0.0], [0.0, 0.0, 4.0285], [2.8485, 2.8485, 4.0285], [2.8485, 0.0, 2.01425], [0.0, 2.8485, 2.01425], [2.8485, 0.0, 6.04275], [0.0, 2.8485, 6.04275]]}, "structure_after_relaxing_A": {"symbols": ["O", "O", "O", "O", "O", "O", "O", "O", "O", "O", "O", "O", "Sc", "Sc", "Sc", "Sc", "Bi", "Bi", "Bi", "Bi"], "cell": [[5.697, 0.0, 0.0], [0.0, 5.697, 0.0], [0.0, 0.0, 8.04404]], "positions": [[1.068985, 1.7568, 7.595729], [3.917485, 1.0917, 0.448311], [1.779515, 4.6053, 7.595729], [4.628015, 3.9402, 0.448311], [0.65418, 0.176827, 2.01101], [2.19432, 3.025327, 2.01101], [1.068985, 1.7568, 4.470331], [3.917485, 1.0917, 3.573709], [1.779515, 4.6053, 4.470331], [4.628015, 3.9402, 3.573709], [5.04282, -0.176827, 6.03303], [3.50268, 2.671673, 6.03303], [0.0, -0.0, -0.0], [2.8485, 2.8485, -0.0], [0.0, -0.0, 4.02202], [2.8485, 2.8485, 4.02202], [2.891847, -0.20082, 2.01101], [-0.043347, 2.64768, 2.01101], [2.805153, 0.20082, 6.03303], [0.043347, 3.04932, 6.03303]]}}], "superlattice": {"thicknesses_A": {"AgNbO₃": 21.3, "BiScO₃": 26.1}, "atoms_held": [1, 3, 6, 8, 11, 14, 17, 20, 23, 26, 29, 31, 34, 36, 39, 42, 45, 48, 51, 53, 56, 59, 63, 66, 70, 73, 76, 79, 82, 85, 89, 92, 95, 98, 102, 105, 108, 111, 115, 118], "structure_before_relaxing_A": {"symbols": ["O", "O", "O", "O", "O", "O", "O", "O", "O", "O", "O", "O", "O", "O", "O", "O", "O", "O", "O", "O", "O", "O", "O", "O", "O", "O", "O", "O", "O", "O", "O", "O", "O", "Nb", "Nb", "Nb", "Nb", "Nb", "Nb", "Nb", "Nb", "Nb", "Nb", "Nb", "Ag", "Ag", "Ag", "Ag", "Ag", "Ag", "Ag", "Ag", "Ag", "Ag", "Ag", "O", "O", "O", "O", "O", "O", "O", "O", "O", "O", "O", "O", "O", "O", "O", "O", "O", "O", "O", "O", "O", "O", "O", "O", "O", "O", "O", "O", "O", "O", "O", "O", "O", "O", "O", "O", "O", "O", "O", "Sc", "Sc", "Sc", "Sc", "Sc", "Sc", "Sc", "Sc", "Sc", "Sc", "Sc", "Sc", "Sc", "Bi", "Bi", "Bi", "Bi", "Bi", "Bi", "Bi", "Bi", "Bi", "Bi", "Bi", "Bi", "Bi"], "cell": [[5.697, 0.0, 0.0], [0.0, 5.697, 0.0], [0.0, 0.0, 47.456736]], "positions": [[1.424525, 1.423997, 47.204838], [1.424525, 1.423997, 7.498504], [1.424525, 1.423997, 15.248906], [4.273025, 1.424503, 8.0023], [4.273025, 1.424503, 15.752702], [1.423975, 4.272497, 47.204838], [1.423975, 4.272497, 7.498504], [1.423975, 4.272497, 15.248906], [4.272475, 4.273003, 8.0023], [4.272475, 4.273003, 15.752702], [0.377538, 5.696838, 1.9376], [0.377538, 5.696838, 9.688002], [0.377538, 5.696838, 17.438404], [2.470962, 2.848338, 1.9376], [2.470962, 2.848338, 9.688002], [2.470962, 2.848338, 17.438404], [1.424525, 1.423997, 4.127099], [1.424525, 1.423997, 11.877501], [1.424525, 1.423997, 19.627903], [4.273025, 1.424503, 3.623303], [4.273025, 1.424503, 11.373705], [4.273025, 1.424503, 19.124107], [1.423975, 4.272497, 4.127099], [1.423975, 4.272497, 11.877501], [1.423975, 4.272497, 19.627903], [4.272475, 4.273003, 3.623303], [4.272475, 4.273003, 11.373705], [4.272475, 4.273003, 19.124107], [5.319462, 0.000162, 5.812801], [5.319462, 0.000162, 13.563203], [3.226038, 2.848662, 5.812801], [3.226038, 2.848662, 13.563203], [3.226038, 2.848662, 21.313605], [0.0, -0.0, 0.0], [0.0, -0.0, 7.750402], [0.0, -0.0, 15.500804], [2.8485, 2.8485, 7.750402], [2.8485, 2.8485, 15.500804], [0.0, -0.0, 3.875201], [0.0, -0.0, 11.625603], [0.0, -0.0, 19.376005], [2.8485, 2.8485, 3.875201], [2.8485, 2.8485, 11.625603], [2.8485, 2.8485, 19.376005], [2.875393, -0.0, 1.9376], [2.875393, -0.0, 9.688002], [2.875393, -0.0, 17.438404], [5.670107, 2.8485, 1.9376], [5.670107, 2.8485, 9.688002], [5.670107, 2.8485, 17.438404], [2.821607, -0.0, 5.812801], [2.821607, -0.0, 13.563203], [0.026893, 2.8485, 5.812801], [0.026893, 2.8485, 13.563203], [0.026893, 2.8485, 21.313605], [1.068985, 1.7568, 22.876304], [1.068985, 1.7568, 30.920344], [1.068985, 1.7568, 38.964385], [3.917485, 1.0917, 23.772926], [3.917485, 1.0917, 31.816966], [3.917485, 1.0917, 39.861006], [3.917485, 1.0917, 0.448311], [1.779515, 4.6053, 22.876304], [1.779515, 4.6053, 30.920344], [1.779515, 4.6053, 38.964385], [4.628015, 3.9402, 23.772926], [4.628015, 3.9402, 31.816966], [4.628015, 3.9402, 39.861006], [4.628015, 3.9402, 0.448311], [0.65418, 0.176827, 25.335626], [0.65418, 0.176827, 33.379666], [0.65418, 0.176827, 41.423706], [2.19432, 3.025327, 25.335626], [2.19432, 3.025327, 33.379666], [2.19432, 3.025327, 41.423706], [1.068985, 1.7568, 27.794946], [1.068985, 1.7568, 35.838986], [1.068985, 1.7568, 43.883026], [3.917485, 1.0917, 26.898324], [3.917485, 1.0917, 34.942364], [3.917485, 1.0917, 42.986404], [1.779515, 4.6053, 27.794946], [1.779515, 4.6053, 35.838986], [1.779515, 4.6053, 43.883026], [4.628015, 3.9402, 26.898324], [4.628015, 3.9402, 34.942364], [4.628015, 3.9402, 42.986404], [5.04282, 5.520173, 21.313605], [5.04282, 5.520173, 29.357645], [5.04282, 5.520173, 37.401686], [5.04282, 5.520173, 45.445726], [3.50268, 2.671673, 29.357645], [3.50268, 2.671673, 37.401686], [3.50268, 2.671673, 45.445726], [0.0, 0.0, 23.324615], [0.0, 0.0, 31.368656], [0.0, 0.0, 39.412696], [2.8485, 2.8485, 23.324615], [2.8485, 2.8485, 31.368656], [2.8485, 2.8485, 39.412696], [2.8485, 2.8485, -0.0], [0.0, 0.0, 27.346635], [0.0, 0.0, 35.390675], [0.0, 0.0, 43.434715], [2.8485, 2.8485, 27.346635], [2.8485, 2.8485, 35.390675], [2.8485, 2.8485, 43.434715], [2.891847, 5.49618, 25.335626], [2.891847, 5.49618, 33.379666], [2.891847, 5.49618, 41.423706], [5.653653, 2.64768, 25.335626], [5.653653, 2.64768, 33.379666], [5.653653, 2.64768, 41.423706], [2.805153, 0.20082, 21.313605], [2.805153, 0.20082, 29.357645], [2.805153, 0.20082, 37.401686], [2.805153, 0.20082, 45.445726], [0.043347, 3.04932, 29.357645], [0.043347, 3.04932, 37.401686], [0.043347, 3.04932, 45.445726]]}, "structure_after_relaxing_A": {"symbols": ["O", "O", "O", "O", "O", "O", "O", "O", "O", "O", "O", "O", "O", "O", "O", "O", "O", "O", "O", "O", "O", "O", "O", "O", "O", "O", "O", "O", "O", "O", "O", "O", "O", "Nb", "Nb", "Nb", "Nb", "Nb", "Nb", "Nb", "Nb", "Nb", "Nb", "Nb", "Ag", "Ag", "Ag", "Ag", "Ag", "Ag", "Ag", "Ag", "Ag", "Ag", "Ag", "O", "O", "O", "O", "O", "O", "O", "O", "O", "O", "O", "O", "O", "O", "O", "O", "O", "O", "O", "O", "O", "O", "O", "O", "O", "O", "O", "O", "O", "O", "O", "O", "O", "O", "O", "O", "O", "O", "O", "Sc", "Sc", "Sc", "Sc", "Sc", "Sc", "Sc", "Sc", "Sc", "Sc", "Sc", "Sc", "Sc", "Bi", "Bi", "Bi", "Bi", "Bi", "Bi", "Bi", "Bi", "Bi", "Bi", "Bi", "Bi", "Bi"], "cell": [[5.697, 0.0, 0.0], [0.0, 5.697, 0.0], [0.0, 0.0, 47.456736]], "positions": [[1.194998, 1.485196, 46.964977], [1.424525, 1.423997, 7.498504], [1.54934, 1.276041, 15.208251], [4.273025, 1.424503, 8.0023], [4.456494, 1.576884, 15.755094], [1.626684, 4.479993, 46.924952], [1.423975, 4.272497, 7.498504], [1.295299, 4.119943, 15.231989], [4.272475, 4.273003, 8.0023], [4.082917, 4.419775, 15.76131], [0.4261, 5.746897, 1.927741], [0.377538, 5.696838, 9.688002], [0.381357, 5.599901, 17.414515], [2.458304, 2.954324, 1.994875], [2.470962, 2.848338, 9.688002], [2.459366, 2.689392, 17.411046], [1.299355, 1.561747, 4.160179], [1.424525, 1.423997, 11.877501], [1.320191, 1.426187, 19.690322], [4.169426, 1.335089, 3.590841], [4.273025, 1.424503, 11.373705], [4.181582, 1.239432, 19.113497], [1.512845, 4.422677, 4.183704], [1.423975, 4.272497, 11.877501], [1.568687, 4.321418, 19.60361], [4.384657, 4.20511, 3.62513], [4.272475, 4.273003, 11.373705], [4.344798, 4.121552, 19.009748], [5.300944, 0.013739, 5.814308], [5.319462, 0.000162, 13.563203], [3.239424, 2.836909, 5.822772], [3.226038, 2.848662, 13.563203], [3.289465, 2.689192, 21.227198], [-0.065125, 0.032673, 0.068087], [0.0, 0.0, 7.750402], [0.02676, 0.22502, 15.498849], [2.8485, 2.8485, 7.750402], [2.82473, 3.068674, 15.48418], [-0.235903, 0.010125, 3.873524], [0.0, 0.0, 11.625603], [-0.03642, 0.133363, 19.366637], [2.588925, 2.905062, 3.901421], [2.8485, 2.8485, 11.625603], [2.870837, 3.030549, 19.314893], [2.78201, -0.013188, 1.948551], [2.875393, 0.0, 9.688002], [2.836582, 0.11082, 17.387073], [5.653989, 2.790067, 1.995798], [5.670107, 2.8485, 9.688002], [5.709217, 2.943859, 17.40136], [2.771501, 0.054461, 5.841178], [2.821607, 0.0, 13.563203], [-0.058011, 2.85591, 5.881385], [0.026893, 2.8485, 13.563203], [0.00438, 2.975995, 21.423496], [1.271065, 1.587054, 22.777732], [1.068985, 1.7568, 30.920344], [1.066357, 1.754533, 38.960222], [3.906961, 1.04477, 23.501126], [3.917485, 1.0917, 31.816966], [3.91149, 1.084426, 39.857705], [4.068671, 1.051747, 0.218299], [1.878153, 4.677732, 23.107084], [1.779515, 4.6053, 30.920344], [1.778203, 4.602001, 38.962131], [4.560007, 3.968876, 23.883732], [4.628015, 3.9402, 31.816966], [4.629158, 3.934262, 39.867742], [4.724305, 3.93115, 0.143952], [0.606937, 0.144464, 25.317496], [0.65418, 0.176827, 33.379666], [0.661321, 0.170804, 41.405711], [2.217859, 3.086241, 25.338407], [2.19432, 3.025327, 33.379666], [2.196706, 3.015038, 41.420034], [1.100005, 1.766276, 27.77358], [1.068985, 1.7568, 35.838986], [1.244031, 1.599465, 43.955898], [4.02873, 1.186524, 26.839183], [3.917485, 1.0917, 34.942364], [3.974184, 1.093663, 42.965006], [1.811372, 4.623573, 27.782688], [1.779515, 4.6053, 35.838986], [1.771361, 4.569746, 43.83399], [4.679705, 3.928005, 26.945465], [4.628015, 3.9402, 34.942364], [4.678154, 3.900691, 43.038146], [5.316124, 5.418722, 21.232742], [5.044444, 5.512156, 29.353346], [5.04282, 5.520173, 37.401686], [5.197678, 5.455638, 45.460747], [3.507493, 2.690728, 29.365426], [3.50268, 2.671673, 37.401686], [3.452482, 2.692507, 45.440289], [0.003643, -0.064567, 23.289335], [0.0, 0.0, 31.368656], [-0.001329, 0.001247, 39.407662], [2.845436, 2.887431, 23.291837], [2.8485, 2.8485, 31.368656], [2.84147, 2.844049, 39.414812], [2.870074, 2.896564, 0.012581], [-0.00602, 0.026734, 27.331352], [0.0, 0.0, 35.390675], [0.015358, 0.002749, 43.417388], [2.871297, 2.835976, 27.357164], [2.8485, 2.8485, 35.390675], [2.849688, 2.831314, 43.443903], [2.796838, 5.406031, 25.222645], [2.891847, 5.49618, 33.379666], [2.882096, 5.498011, 41.43424], [5.612536, 2.660791, 25.415245], [5.653653, 2.64768, 33.379666], [5.642384, 2.654071, 41.412332], [2.744007, 0.406199, 21.549127], [2.795836, 0.185484, 29.362436], [2.805153, 0.20082, 37.401686], [2.632161, 0.241337, 45.39986], [0.038999, 3.063781, 29.344837], [0.043347, 3.04932, 37.401686], [-0.057133, 3.170891, 45.504989]]}}, "run_times": ["r²SCAN relaxation of a strained layer in the DFT code, 4 runs (20 atoms): 29 to 44 s each on 16 vCPUs (AMD EPYC).", "r²SCAN bands and permittivity of a strained layer in the DFT code, 2 runs (20 atoms): 56 to 123 s each on 16 vCPUs (AMD EPYC, Intel Xeon).", "r²SCAN, HSE06, dielectric-dependent hybrid and spin–orbit levels of a strained layer in the DFT code, 2 runs (20 atoms): 154 to 326 s each on 16 vCPUs (AMD EPYC, Intel Xeon).", "r²SCAN relaxation of the superlattice (120 atoms): 518 s on 16 vCPUs (Intel Xeon)."]}